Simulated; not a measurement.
{"formula": "GaCrTiO6", "space_group": "P4_2nm", "property": "relaxed structure and formation energy", "method": {"name": "r²SCAN+U (U = 1 eV on Cr and 1.4 eV on Ti)", "program": "dft", "known_error": "On oxides and halides with a U in our tests, it missed measured formation enthalpies by 0.03 eV per atom and volumes by 1% on average. Its competing phases and elements may have used any of our builds. Put on one zero, their energies agreed within 0.13 meV per atom in nine of ten, but about one magnetic run in fifty ended in another state."}, "notes": ["A learned potential took the relaxation's first steps, and DFT finished it. No distortion of lower symmetry was looked for, except any that an order of spins or orbitals brings, so the crystal may be unstable against one.", "The hull is built from a list of measured and predicted phases of these elements, in the same method. Most of those were relaxed by a learned potential and then loosely by DFT, which in a few left the potential's cell as it was.", "The energies of the metals with a U, and of O₂, F₂ and Cl₂, each have a shift that is fitted to measured formation enthalpies.", "A label such as O1 counts that element's sites, in the structure's order.", "Our list of phases has no other structure of this formula, so none was compared.", "r²SCAN+U can choose the wrong magnetic order, or give one to a crystal that really has none."], "caution": "Some of these results are doubtful; see the notes after them.", "structure": {"cell": {"a": 4.483, "c": 8.843}, "sites": [["Ga", "2a", 0, 0, 0], ["Cr", "2a", 0, 0, 0.3315], ["Ti", "2a", 0, 0, 0.6604], ["O", "4c", 0.1941, 0.1941, 0.4967], ["O", "4c", 0.1948, 0.1948, 0.1744], ["O", "4c", 0.2117, 0.2117, 0.8334]], "relaxed_in": "r²SCAN+U (U = 1 eV on Cr and 1.4 eV on Ti)", "before_relaxation": {"source": "a calculated one from the Alexandria database", "space_group": "P4_2nm", "cell": {"a": 4.55, "c": 8.947}, "sites": [["Ga", "2a", 0, 0, 0], ["Cr", "2a", 0, 0, 0.3318], ["Ti", "2a", 0, 0, 0.6605], ["O", "4c", 0.1935, 0.1935, 0.4987], ["O", "4c", 0.1955, 0.1955, 0.1743], ["O", "4c", 0.2095, 0.2095, 0.8328]]}}, "values": {"formation_energy_eV_per_atom": -2.29, "energy_above_hull_meV_per_atom": 110, "band_gap_eV": 0.06, "gap_is_direct": false, "least_direct_gap_eV": 0.31, "density_g_per_cm3": 4.96, "volume_Å3_per_atom": 9.87, "magnetic_order": "ferromagnetic", "kind_of_order_is_decided_in_this_method": false, "net_moment_μB_per_formula_unit": 1.0, "dimensions_of_bonding": 3, "is_polar": true, "nearest_neighbours_Å": {"Cr–O": 1.83, "Ti–O": 1.9, "Ga–O": 1.94}, "neighbours": {"Ga": "6 O (2 at 1.94, 2 at 1.98 and 2 at 1.99 Å) [GaO₆ octahedron, angles 77 to 99°]", "Cr": "6 O (2 at 1.83, 2 at 1.86 and 2 at 1.91 Å) [CrO₆ octahedron, angles 80 to 98°]", "Ti": "6 O (2 at 1.90, 2 at 1.94 and 2 at 2.04 Å) [TiO₆ octahedron, angles 81 to 98°]", "O1": "1 Ti at 1.90 Å, 1 Cr at 1.91 Å and 1 Ga at 1.94 Å", "O2": "1 Cr at 1.86 Å, 1 Ti at 1.94 Å and 1 Ga at 1.98 Å", "O3": "1 Cr at 1.83 Å, 1 Ga at 1.99 Å and 1 Ti at 2.04 Å"}, "shortest_distances_of_other_pairs_Å": {"Cr–Ti": 2.91, "Ga–Cr": 2.93, "Ga–Ti": 3.0}, "lowest_mixture_of_other_formulas": [{"formula": "Cr5O12", "space_group": "Pbcn", "share_of_atoms": 0.378, "formation_energy_eV_per_atom": -1.84, "structure_is_from": "the Materials Project"}, {"formula": "TiO2", "space_group": "I4_1/amd", "share_of_atoms": 0.333, "formation_energy_eV_per_atom": -3.301, "structure_is_from": "the Materials Project"}, {"formula": "Ga2O3", "space_group": "C2/m", "share_of_atoms": 0.278, "formation_energy_eV_per_atom": -2.176, "structure_is_from": "the Materials Project"}, {"formula": "O2", "share_of_atoms": 0.011}], "energy_above_that_mixture_meV_per_atom": 110}, "notes_on_the_results": {"notes": ["Through its 6 O, Ga shares edges with 1 Cr and 1 Ti, and corners with 4 Cr and 4 Ti. Through its 6 O, Cr shares edges with 1 Ga and 1 Ti, and corners with 4 Ga and 4 Ti. Through its 6 O, Ti shares edges with 1 Ga and 1 Cr, and corners with 4 Ga and 4 Cr.", "The formation energy is relative to α-Ga, Cr's fitted energy, Ti's fitted energy and O₂'s fitted energy.", "The TiO₂ in the mixture lies 8 meV per atom below its usual form, which is in space group P4_2/mnm (COD 9001681).", "The magnetic order is undecided, since the lowest states are too close to rank with confidence.", "The gap depends on the order: in r²SCAN+U and on the same k-points, another state, with opposed spins and no net moment, has a gap of 0.20 eV.", "Occupations of the d shells' natural orbitals, out of 1 for each spin, with U = 1 eV on Cr and 1.4 eV on Ti: Cr, majority 0.97, 0.49, 0.46, 0.43, 0.41 and minority 0.39, 0.38, 0.27, 0.26, 0.14; Ti, majority 0.30 × 2, 0.19, 0.18, 0.11 and minority 0.29 × 2, 0.17, 0.16, 0.11.", "The electrons with a U may settle in several states, and this is the lowest that a search found in this cell.", "The band gap is indirect, from Γ to M. Both edges of the gap belong to the majority spin. The least direct gap within one spin lies at Γ.", "In our tests on oxides of tetravalent or pentavalent Cr, so narrow a gap in r²SCAN with a U was typically a quarter of HSE06's. So it may be several times too narrow, though the only one that we could set against measurement was too wide."]}, "run_times": {"relaxation_and_ground_state": ["The learned potential PET-OMat, first guess at the structure, which DFT may not use (18 atoms): 8 s on 4 vCPUs (AMD EPYC).", "r²SCAN+U single point, 18 runs (18 atoms): from 13 s (36 k-points, spin-polarised, light settings) to 47 s (128 k-points, spin-polarised, light settings) on 4 vCPUs (AMD EPYC), summing to 7.3 min.", "r²SCAN+U single point, 12 runs (spin-polarised): from 21 s (36 atoms, 72 k-points, light settings) to 62 s (36 atoms, 256 k-points) on 16 vCPUs (AMD EPYC), summing to 5.9 min.", "r²SCAN+U search for the lowest filling of the orbitals, 2 runs (18 atoms, 18 k-points, spin-polarised, light settings): 17 to 57 s each on 4 vCPUs (AMD EPYC).", "r²SCAN+U relaxation (18 atoms, 216 k-points, spin-polarised, 6 steps): 29 s on 16 vCPUs (AMD EPYC).", "r²SCAN+U single point with band energies, 2 runs (18 atoms, 512 k-points, spin-polarised): 27 s (bands at 6 k-points) and 39 s (bands at 127 k-points) on 16 vCPUs (AMD EPYC).", "Together these used 2.6 vCPU-hours."]}}